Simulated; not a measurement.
{"material": "amorphous Sn₅₄Zn₂₃Zr₁₄W₉ oxide", "nominal_atomic_percent": {"O": 65.03, "Sn": 18.88, "W": 3.15, "Zn": 8.04, "Zr": 4.9}, "how_its_cells_were_made": "The learned potential PET-MAD-S 1.6 cooled 6 melts of about 100 atoms (starting temperature 3400 to 3800 K) at 74 to 84 K/ps, with its pressure corrected to DFT's, to 45% of their starting temperature, and then to 300 K in a few ps. VASP, in r²SCAN+rVV10 without spin, then relaxed each glass's atoms and volume at 0 K. Springs kept the hot anions from pairing. So fast a quench leaves more disorder than a real glass has, and the composition may really crystallise or unmix.", "cells": 6, "density": {"method": "The volume that VASP's r²SCAN+rVV10 gave after the learned potential's quench.", "known_error": "It was 4% from the measured density (root mean square) in 45 oxide glasses and dense films.", "g_per_cm3": 6.26}, "thermal_conductivity": {"method": "Calculated by the harmonic theory of Allen and Feldman, in r²SCAN+rVV10 without spin, by our plane-wave PAW DFT code. That relaxed each cell's atoms again at its volume, to 0.003 eV/Å, and found its force constants by perturbation theory, at 500 eV and Γ. They were interpolated to 4×4×4 wavevectors, with the long-ranged forces of the Born charges. A mode's diffusivity sums its couplings to the others by the heat flux, and we gave that sum's delta function a Gaussian's standard deviation of 1 to 1.1 meV, which is four spacings of the lower half of the modes. The modes have Bose–Einstein statistics, and the structure is frozen at every temperature. Anharmonicity, the long free paths of sound waves, any electrons' heat and a film's interfaces are left out.", "known_error": "It usually reads low, and it failed its check on films. For about 55 bulk oxide glasses at room temperature, it gave a median 0.8 of the measured value, and 0.65 to 1.1 for eight in ten. About a quarter of those were measured as diffusivities, which we multiplied by our own heat capacities. For 19 oxide and nitride films the median was 0.8 too, but that range was 0.5 to 1.6, and it predicted the changes between one laboratory's films no better than assuming none. In–Zn and In–Ga–Zn oxides read 0.45 to 0.75, and no oxide of Hf or Zr could be checked. Other temperatures are nearly unchecked, and the cold values can be much lower still, as Si₃N₄'s was at 100 K.", "numerical_tests": "In tests on three to fourteen oxide cells each, other k-points, a higher cutoff or HSE06 moved the value at 300 K by under 2%. Twice the atoms moved Al₂O₃'s by 2%, and SiO₂'s by −1 ± 8%. VASP's force constants, with our own sum, agreed within 3% in two cells.", "at_300_k_w_per_m_k": 0.766, "its_standard_error_over_the_cells": 0.01, "by_cell_at_300_k_w_per_m_k": {"1": 0.77, "2": 0.813, "3": 0.764, "4": 0.779, "5": 0.715, "6": 0.754}, "thermal_diffusivity_at_300_k_mm2_per_s": 0.313, "by_temperature_w_per_m_k": {"100 K": 0.412, "150 K": 0.552, "200 K": 0.65, "250 K": 0.718, "300 K": 0.766, "400 K": 0.825, "500 K": 0.858, "600 K": 0.878}}, "minimum_thermal_conductivity": {"method": "Cahill and Pohl's formula, for comparison, with the speeds of sound from Voigt's averages of VASP's r²SCAN+rVV10 elastic constants. For those a learned potential proposed how the ions follow a strain.", "known_error": "For about 75 oxides and nitrides, the value at 300 K was a median 1.0 times the measured one, and 0.7 to 1.6 for eight in ten. Such cells' Young's moduli average about a fifth under the measured ones, so the speeds are probably a tenth low.", "longitudinal_and_transverse_speeds_km_per_s": [5.12, 2.65], "at_300_k_w_per_m_k": 0.94, "at_high_temperature_w_per_m_k": 1.1}, "thermodynamics": {"method": "Our harmonic sums over the same r²SCAN+rVV10 modes of our DFT code, at constant volume.", "known_error": "They weren't checked against measurements. They leave out anharmonicity, expansion, the glass transition and the configurational entropy.", "heat_capacity_j_per_g_k": {"100 K": 0.168, "150 K": 0.248, "200 K": 0.31, "250 K": 0.357, "300 K": 0.391, "400 K": 0.435, "500 K": 0.46, "600 K": 0.475}, "vibrational_entropy_at_300_k_j_per_k_and_mole_of_atoms": 20.3, "zero_point_energy_mev_per_atom": 67.8}, "vibrations": {"method": "Our sums over the same harmonic r²SCAN+rVV10 modes and Allen–Feldman diffusivities of our DFT code, with the cells pooled. A participation ratio is 1 where all atoms share a mode's energy equally.", "known_error": "They weren't checked against measurements. In four cells of various glasses, VASP's wavenumbers agreed within about 5 cm⁻¹ (root mean square). So small a cell describes the lowest band poorly, and overstates a localised mode's participation ratio.", "columns": ["per cent of the modes", "their mean diffusivity in mm²/s", "per cent of the conductivity at 300 K", "their mean participation ratio at Γ", "per cent of the infrared intensity at Γ, by the Born charges of every cell"], "by_wavenumber_per_cm": {"0 to 100": [9.6, 0.537, 21.6, 0.26, 1.0], "100 to 200": [19.8, 0.382, 30.5, 0.34, 5.2], "200 to 300": [17.4, 0.294, 19.2, 0.39, 13.7], "300 to 400": [13.2, 0.214, 9.5, 0.32, 18.8], "400 to 500": [11.6, 0.226, 7.6, 0.26, 20.0], "500 to 600": [10.6, 0.245, 6.3, 0.23, 17.9], "600 to 700": [8.5, 0.212, 3.6, 0.19, 10.3], "700 to 800": [6.0, 0.134, 1.3, 0.11, 6.8], "800 to 900": [2.2, 0.104, 0.3, 0.05, 5.2], "900 to 1000": [1.0, 0.02, 0.0, 0.03, 1.1], "1000 to 1100": [0.1, 0.002, 0.0, 0.02, 0.1]}}, "dielectric_response": {"method": "Perturbation theory in r²SCAN+rVV10 by our DFT code, on a shifted 2×2×2 mesh, with the ions' part from the harmonic modes at Γ. One soft mode can dominate that part in a cell, so these are medians over every cell.", "known_error": "These weren't themselves checked against measurements. In 356 oxide cells both constants were a median 2% above those of a method in VASP, whose static constant erred by about 25% against measured oxides. That one was 1.6 to 1.8 times too high for five of nine films with much La or Zr, and only 0.4 to 0.6 of the four highest measured constants, those of Nb₂O₅, SrTa₂O₆, LaLuO₃ and a bismuth borate.", "electronic_dielectric_constant": 4.25, "static_dielectric_constant": 15.1, "mean_born_charges_e": {"O": -2.13, "Sn": 4.16, "W": 5.43, "Zn": 2.26, "Zr": 5.13}}, "run_times": ["r²SCAN+rVV10 relaxation, perturbation theory with a field and Allen–Feldman sums in our DFT code, 6 runs (98 to 100 atoms): 586 to 671 s each on 16 vCPUs (AMD EPYC)."]}